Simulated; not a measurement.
{"formula": "Fe3Ni2Rh2", "space_group": "C2/m", "property": "relaxed structure and formation energy", "method": {"name": "r²SCAN", "program": "dft", "known_error": "On magnetic metals in our tests, it missed measured formation enthalpies by 0.08 eV per atom and volumes by 2% on average. Its competing phases and elements may have used any of our builds. Put on one zero, their energies agreed within 0.13 meV per atom in nine of ten, but about one magnetic run in fifty ended in another state."}, "notes": ["A learned potential took the relaxation's first steps, and DFT finished it. No distortion of lower symmetry was looked for, except any that an order of spins or orbitals brings, so the crystal may be unstable against one.", "The hull is built from a list of measured and predicted phases of these elements, in the same method. Most of those were relaxed by a learned potential and then loosely by DFT, which in a few left the potential's cell as it was.", "In our tests the cohesive energies of 22 transition metals missed by 0.4 eV per atom on average, and a compound carries its elements' errors in proportion.", "The states at the Fermi level are averaged over about 0.1 eV.", "A label such as Fe1 counts that element's sites, in the structure's order.", "The formation energy is relative to ferromagnetic bcc Fe, ferromagnetic fcc Ni and fcc Rh.", "Our list of phases has no other structure of this formula, so none was compared.", "r²SCAN puts the magnetic metals Cr, Fe and Co too low in energy beside many of their compounds, so one that has been made can seem unstable, most of all where that element is among its competing phases. In our tests, the formation energies of CoSb, Co₂P, Zr₂Co, HfCo₂, FeGe, FeSi and Cr₃Si lay about 0.1 to 0.2 eV per atom above measured ones, but those of Pt's alloys with Cr or Fe (CrPt₃, FePt, FePt₃ and Fe₃Pt) lay about as far below.", "The calculation leaves out spin–orbit coupling, which is strong on Rh, and can change or remove the moments, and with them the order and any gap.", "r²SCAN can give a metal moments that are too large, or that the real one lacks, and can choose the wrong order."], "structure": {"cell": {"a": 8.105, "b": 3.659, "c": 5.94, "beta": 100.57}, "sites": [["Fe", "2a", 0, 0, 0], ["Fe", "4i", 0.2934, 0, 0.8458], ["Ni", "4i", 0.1386, 0, 0.4307], ["Rh", "4i", 0.4172, 0, 0.284]], "relaxed_in": "r²SCAN", "before_relaxation": {"source": "a calculated one from the Alexandria database", "space_group": "C2/m", "cell": {"a": 8.3, "b": 3.606, "c": 5.938, "beta": 98.84}, "sites": [["Fe", "2a", 0, 0, 0], ["Fe", "4i", 0.2885, 0, 0.8471], ["Ni", "4i", 0.1439, 0, 0.4277], ["Rh", "4i", 0.4237, 0, 0.2826]]}}, "values": {"formation_energy_eV_per_atom": -0.068, "energy_above_hull_meV_per_atom": 124, "cohesive_energy_eV_per_atom": 4.95, "band_gap_eV": 0.0, "states_at_fermi_level_per_eV_per_atom": 0.72, "unenhanced_sommerfeld_coefficient_mJ_per_K2_per_mol_of_atoms": 1.71, "density_g_per_cm3": 9.41, "volume_Å3_per_atom": 12.37, "magnetic_order": "ferromagnetic", "kind_of_order_is_decided_in_this_method": true, "net_moment_μB_per_formula_unit": 12.26, "dimensions_of_bonding": 3, "is_polar": false, "nearest_neighbours_Å": {"Fe–Rh": 2.52, "Ni–Ni": 2.53, "Fe–Fe": 2.54}, "neighbours": {"Fe1": "6 Fe (4 at 2.54 and 2 at 2.70 Å), 2 Ni at 2.60 Å and 4 Rh at 2.66 Å [cuboctahedron]", "Fe2": "4 Rh (2 at 2.52, 1 at 2.60 and 1 at 2.61 Å), 5 Fe (2 at 2.54, 1 at 2.70 and 2 at 2.77 Å) and 3 Ni (1 at 2.55 and 2 at 2.58 Å) [cuboctahedron]", "Ni": "3 Ni (1 at 2.53 and 2 at 2.60 Å), 4 Fe (1 at 2.55, 2 at 2.58 and 1 at 2.60 Å) and 5 Rh (1 at 2.57, 2 at 2.59 and 2 at 2.60 Å) [cuboctahedron]", "Rh": "6 Fe at 2.52 to 2.66 Å, 5 Ni (1 at 2.57, 2 at 2.59 and 2 at 2.60 Å) and 1 Rh at 2.67 Å [cuboctahedron]"}, "lowest_mixture_of_other_formulas": [{"formula": "FeNi3", "space_group": "Pm-3m", "share_of_atoms": 0.381, "formation_energy_eV_per_atom": -0.13, "structure_is_from": "the Materials Project"}, {"formula": "Fe9Rh7", "space_group": "Pm-3m", "share_of_atoms": 0.381, "formation_energy_eV_per_atom": -0.226, "structure_is_by_analogy": true}, {"formula": "FeRh", "space_group": "Pm-3m", "share_of_atoms": 0.238, "formation_energy_eV_per_atom": -0.235, "structure_is_from": "the Materials Project"}], "energy_above_that_mixture_meV_per_atom": 124}, "run_times": {"relaxation_and_ground_state": ["The learned potential PET-OMat, first guess at the structure, which DFT may not use (7 atoms): 10 s on 4 vCPUs (AMD EPYC).", "r²SCAN single point, 2 runs (7 atoms): 13 s (108 k-points, spin-polarised) and 15 s (576 k-points, light settings) on 4 vCPUs.", "r²SCAN single point, 18 runs (spin-polarised): from 8 s (7 atoms, 576 k-points, light settings) to 37 s (14 atoms, 288 k-points, light settings) on 16 vCPUs, summing to 5.5 min.", "r²SCAN relaxation, 3 runs (spin-polarised): from 21 s (14 atoms, 240 k-points, 7 steps) to 31 s (14 atoms, 240 k-points, 8 steps) on 16 vCPUs (AMD EPYC), summing to 74 s.", "r²SCAN single point with band energies, 2 runs (7 atoms, 1,176 k-points, spin-polarised): 26 s (bands at 366 k-points) and 27 s (bands at 367 k-points) on 16 vCPUs.", "Together these used 2.1 vCPU-hours."]}}